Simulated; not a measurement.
{"formula": "BaSnAs2", "space_group": "I4/mcm", "property": "orbital make-up of the electronic states", "method": {"name": "r²SCAN+rVV10, with Löwdin's projections of the states", "program": "our DFT code", "known_error": "In our tests on 61 crystals, our DFT code and VASP agreed within 0.05 eV on a centre and 1 point on a share nine times in ten, but another choice of orbitals often changes a share by 10 to 60% of itself, and typically moves a centre by 0.1 eV, or by 0.3 for an early metal's d and 0.7 for a metal's p."}, "notes": ["Our DFT code projects the states on free atoms' orbitals, made orthogonal by Löwdin's method, and our own script averages over energy, so counts and shares are approximate.", "A shell's centre is the mean energy of the middle 80% of its filled states, over all its element's atoms, and its marks are the means around their 10% and 90% points. Its count includes its share of the bonds, so a formally empty shell has one too.", "Energies are from the Fermi level, and states are counted down to −17 eV. A shell may have gaps between its marks, so its centre is a mean and needn't be a level. Weight in a distant band can pull a mark far out, and the centre too.", "Densities of states are of both spins, and are converged to about 5%, except beside narrow peaks and in dips. Those at the Fermi level are averaged over about 0.1 eV, so beside a steep edge they take in its tail.", "The rest of the states lies in shells that aren't named, such as most elements' outer s, or in no orbital, as between the atoms. Most metals' empty p shells aren't projected on, so their neighbours' counts and shares take in part of that weight.", "The empty d shell of Ba is projected on for the shares, and not for the counts.", "The d shell of Ba is wide enough to take in part of the neighbours' states, so its weight at the Fermi level can be too high.", "These states are calculated without spin–orbit coupling, which would split Ba 5p and Sn 5p."], "caution": "The crystal's structure or ground state is in some doubt; see the notes after the results.", "structure": {"cell": {"a": 7.981, "c": 7.059}, "sites": [["Ba", "4a", 0, 0, 0.25], ["Sn", "4b", 0, 0.5, 0.25], ["As", "8h", 0.1771, 0.6771, 0]], "relaxed_in": "r²SCAN+rVV10", "starting_structure": "a calculated one, made by putting other elements into a structure from the Materials Project or the Crystallography Open Database and relaxing it with the learned potential PET-OMat"}, "values": {"filled_shells": {"Ba 5p": {"electrons_per_atom": 6.0, "centre_eV": -13.65, "lower_mark_eV": -14.3, "upper_mark_eV": -12.6}, "Sn 5s": {"electrons_per_atom": 1.3, "centre_eV": -7.87, "lower_mark_eV": -11.9, "upper_mark_eV": -5.5}, "Sn 5p": {"electrons_per_atom": 2.3, "centre_eV": null, "lower_mark_eV": null, "upper_mark_eV": -1.7}, "As 4s": {"electrons_per_atom": 1.7, "centre_eV": -10.26, "lower_mark_eV": -12.1, "upper_mark_eV": -5.5}, "As 4p": {"electrons_per_atom": 4.1, "centre_eV": -2.24, "lower_mark_eV": -5.4, "upper_mark_eV": -0.9}}, "states_at_the_fermi_level_per_eV_per_atom": 0.022, "mean_states_per_eV_per_atom_in_ranges_from_the_fermi_level": {"−1.5 to 0 eV": 0.49, "−0.3 to 0 eV": 0.08, "0 to 0.3 eV": 0.016, "0 to 1.5 eV": 0.25}, "shares_at_the_fermi_level_percent": {"As 4p": 85, "Ba 5d": 4, "Sn 5s": 3, "Sn 5p": 3, "As 4s": 1, "the rest": 3}, "states_at_the_fermi_level_per_eV_per_atom_of_its_element": {"Ba 5d": 0.004, "Sn 5s": 0.003, "Sn 5p": 0.002, "As 4s": 0.001, "As 4p": 0.038}}, "ground_state": {"method": "r²SCAN+rVV10", "program": "our DFT code", "energy_above_hull_meV_per_atom": 1, "magnetic_order": "none"}, "notes_on_the_results": {"notes": ["Part of Sn 5p lies far down, among the s bands, which pull its lower mark down to −11.0 eV, and can pull its centre too, which comes out at −4.50 eV, so neither is given as a value.", "Within 1.5 eV of the Fermi level the density of states, per eV and atom and averaged over about 0.1 eV, is highest (1.11) at −1.30 eV. It stays above half of that from −2.12 to −0.88 eV, which reaches beyond those 1.5 eV. Within 1.5 eV of the Fermi level it is lowest (0.013) at +0.10 eV.", "The remaining notes are on the crystal's structure and ground state.", "The ground state's bands, in r²SCAN+rVV10, touch or overlap only slightly, and that functional can close a real gap."]}, "run_times": {"this_property": ["Our DFT code, r²SCAN+rVV10 single point with density of states, 2 runs (8 atoms, 6×6×6 k-mesh, 13×13×13 k-mesh for the density of states): 21 to 22 s each on 16 vCPUs (AMD EPYC).", "Of these, the runs added for the analysis of the shells (methods run: r²SCAN+rVV10) used 5.6 vCPU-minutes.", "Of these, the runs added for the analysis of the Fermi level (methods run: r²SCAN+rVV10) used 5.9 vCPU-minutes.", "A calculation may also rest on runs that weren't added for it."]}}